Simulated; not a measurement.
{"formula": "Sc2Pd3Au4", "space_group": "C2/m", "property": "electric field gradients and quadrupole couplings", "method": {"name": "r²SCAN", "program": "our DFT code", "known_error": "These runs use's own PAW data, which differ from the ground state's."}, "notes": ["The gradients are for atoms at rest. Vzz is the tensor's principal value of largest size. A coupling is the size of eQVzz/h, for the isotope's tabulated quadrupole moment Q (Stone, IAEA, INDC(NDS)-0833, 2021). A site's number counts its element's sites in the structure's order.", "Spin–orbit coupling is left out, which can move the gradients at and beside Au. In our tests it moved some heavy elements' by next to nothing, and Bi's in Bi₂Se₃ by over half."], "caution": "Some of these results are doubtful; see the notes after them.", "structure": {"cell": {"a": 9.283, "b": 4.071, "c": 8.57, "beta": 110.35}, "sites": [["Sc", "4i", 0.3281, 0, 0.7673], ["Pd", "2a", 0, 0, 0], ["Pd", "4i", 0.3332, 0, 0.4431], ["Au", "4i", 0.0047, 0, 0.3344], ["Au", "4i", 0.3349, 0, 0.1098]], "relaxed_in": "r²SCAN", "starting_structure": "a calculated one from the Alexandria database"}, "values": {"sites": {"Sc": {"Vzz_1e21_V_per_m2": 0.64, "asymmetry": 0.86, "isotope": "45Sc", "quadrupole_coupling_size_MHz": 3.41, "highest_NQR_line_MHz": 0.672}, "Pd1": {"Vzz_1e21_V_per_m2": -10.2, "asymmetry": 0.08, "isotope": "105Pd", "quadrupole_coupling_size_MHz": 163, "highest_NQR_line_MHz": 48.7}, "Pd2": {"Vzz_1e21_V_per_m2": 4.7, "asymmetry": 1.0, "isotope": "105Pd", "quadrupole_coupling_size_MHz": 75.1, "highest_NQR_line_MHz": 19.9}, "Au1": {"Vzz_1e21_V_per_m2": -4.79, "asymmetry": 0.12, "Vzz_axis": "at 47° to its shortest bond (to Pd)", "isotope": "197Au", "quadrupole_coupling_size_MHz": 63.4, "highest_NQR_line_MHz": 31.8}, "Au2": {"Vzz_1e21_V_per_m2": 7.1, "asymmetry": 0.12, "Vzz_axis": "at 85° to its shortest bond (to Au)", "isotope": "197Au", "quadrupole_coupling_size_MHz": 93.9, "highest_NQR_line_MHz": 47.0}}}, "ground_state": {"method": "r²SCAN", "program": "our DFT code", "energy_above_hull_meV_per_atom": 38, "magnetic_order": "none"}, "notes_on_the_results": {"notes": ["By Löwdin's projections in our DFT code, Au1's d orbitals hold 9.67 electrons, and dxy + dx²−y² − (dxz + dyz)/2 − dz² is −0.01, with z along the axis of Vzz; Au2's d orbitals hold 9.67 electrons, and dxy + dx²−y² − (dxz + dyz)/2 − dz² is 0.00, with z along the axis of Vzz. These counts move charge from anions to cations, so they compare only between sites with like neighbours, and to about 0.03 electron. A positive imbalance makes Vzz more positive, but uneven p orbitals, which aren't counted, often outweigh it.", "The gradient at Pd1 and Pd2 is what is left of large parts that cancel. In our repeats of gradients over 0.3 × 10²¹ V/m² that passed our other checks, our DFT code's and VASP's sizes differed by over a quarter at 3 of 36 sites of Pd.", "The gradient at Au1 and Au2 is less sure than the known error says. Those of linear gold(I) were 11 to 38% too small, and those of square-planar gold(III) up to 1.9 mm/s off, most of all where the measured one is near zero.", "At Sc, Pd1 and Pd2, a coarser mesh of k-points may change the gradient by up to a quarter, or by 0.04 × 10²¹ V/m² where it is small.", "Where the asymmetry is near 1, Vzz's sign and axis say little."]}, "run_times": {"this_property": ["Our DFT code, r²SCAN single point with electric field gradients (9 atoms, 2,800 k-points): 48 s on 16 vCPUs (Intel Xeon).", "Our DFT code, r²SCAN single point with electric field gradients on a coarser k-mesh as a check (9 atoms, 1,512 k-points): 17 s on 16 vCPUs (AMD EPYC).", "Our DFT code, r²SCAN single point (9 atoms, 675 k-points): 19 s on 16 vCPUs (AMD EPYC).", "Together these used 22 vCPU-minutes."]}}